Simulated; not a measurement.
{"material": "amorphous SiO₂/largely crystalline HfO₂ with an oxide layer of 75% Rb and 25% Mg", "family": "dipole layers between amorphous silica and largely crystalline hafnia", "design": {"dopant": "Rb", "codopant": "Mg", "share": 25}, "added_cations_1e14_per_cm2": {"Mg": 1.81, "Rb": 5.44}, "method": "Learned potentials made this structure. NEP89 quenched the two films, and PET-MAD relaxed them, and then, with every mass set to 25 u, melted the middle of the stack at 5000 K, held it at 3200 K for 4.5 ps, cooled it to 1400 K in 9 ps and then to 100 K, and relaxed it. r²SCAN at 500 eV (PAW, Γ point, dipole correction) then relaxed it for up to 12 steps, towards 0.12 eV/Å. Atoms tagged 0 stayed where the potentials put them, and those tagged 2 moved as one body. The undoped stacks' and crystalline oxides' values were calculated beforehand in the DFT code, with the same PAW files. A threshold shift is the vacuum step of a blank, which is the same stack with a layer of HfO₂, less this stack's.", "check_against_measurements": "This method missed its check: for six elements, differences between mean shifts were 0.32 V off, where 0.25 was allowed and predicting no change gives 0.44. That supports a large change's direction, and not its size. The other quantities are unchecked. No measured shift was compared for Rb.", "limits": "There is no silicon channel, gate metal or fixed charge, and the layer was put at the interface by hand. The potentials have no explicit long-range electrostatics. PET-MAD's energies favour large dipoles more than r²SCAN's do, so it probably exaggerates differences between layers. The slab's free faces can set its gap. The melt's height is fixed by an assumed volume for each oxide, which the added thickness mostly repeats.", "note": "This is one small glass. Its step scatters from glass to glass by 0.6 to 1.2 V, depending on the layer, so only the mean of many is a prediction. A state's shares are as the DFT code divides it among the atoms, and another division would give other shares.", "zero_of_the_shifts": "The blank only adds HfO₂ to HfO₂, which should shift nothing, yet its vacuum step lies 0.26 ± 0.05 V from that of the stack with no layer, for an unknown cause. So the zero of these shifts is unsure by about that much, and those from the blank were mostly more negative than the measured ones.", "threshold_shift_of_all_cells_V": {"mean": -1.719, "standard_error": 0.12, "cells": 122, "mean_from_the_stack_with_no_layer": -1.463}, "r2SCAN": {"vacuum_step_hafnia_less_silica_eV": -0.818, "slab_gap_eV": 4.181, "highest_filled_state_shares": {"Si": 0.02, "O": 0.9, "Hf": 0.04, "Mg": 0.0, "Rb": 0.04}, "lowest_empty_state_shares": {"Si": 0.0, "O": 0.39, "Hf": 0.6, "Mg": 0.0, "Rb": 0.0}, "threshold_shift_V": -0.655, "largest_force_left_eV_per_angstrom": 0.101, "dopants": {"Mg": {"effective_coordination_number": 4.16, "oxygen_bond_angstrom": 2.009, "share_of_its_oxygens_on_Si": 0.22, "share_of_its_oxygens_on_Hf": 0.89}, "Rb": {"effective_coordination_number": 5.94, "oxygen_bond_angstrom": 2.909, "share_of_its_oxygens_on_Si": 0.74, "share_of_its_oxygens_on_Hf": 0.3}}, "Si_O_Si_bridges": 45, "oxygens_on_one_Si": 6, "O_O_bonds": 0}, "structure_from_the_learned_potentials": {"cell_angstrom": [10.5, 10.5, 29.0], "elements": "Si Si O O O O O Si O O Si O O O Si O O O Si O O Si Si O O O O Si O O O O Si O Si O Si O Si O O O O O Si O Si Si Si O O Si Si O O O O O O Si O O O O O Si O Si Si O Si O O O O Hf O Hf Hf Hf O O O O O O Hf Hf Hf O O O Hf Hf Hf O O O O O Hf O O O O Hf Hf O O Hf O Hf O O O Hf Hf O O O Hf Hf O O Hf O Hf Hf O Hf O Hf O O O O O O O O O O O O Mg Rb O Rb Rb O O Rb Rb O Mg O Rb", "tags": "0001110101000000110010010001101100011110110111111000000001011011000101102221221221121121121221121121222211112222121212121211112221221111111122221111111111111", "positions_angstrom": [[7.484, 8.54, 6.239], [7.099, 0.85, 6.228], [1.597, 6.34, 5.897], [5.846, 0.457, 12.166], [5.511, 4.165, 12.179], [8.464, 9.604, 11.704], [4.735, 9.194, 8.906], [1.642, 7.855, 11.108], [6.748, 2.186, 5.361], [0.124, 0.596, 11.068], [2.865, 2.581, 6.364], [6.34, 3.605, 7.472], [8.898, 7.745, 6.286], [1.711, 3.65, 5.927], [1.023, 4.974, 6.538], [5.766, 0.5, 7.127], [4.179, 6.31, 11.959], [8.074, 4.562, 11.877], [5.43, 6.338, 6.002], [4.28, 2.982, 5.724], [6.91, 2.439, 10.827], [6.027, 9.98, 8.378], [9.657, 0.68, 8.058], [10.146, 3.033, 11.466], [5.428, 6.012, 7.618], [2.886, 7.628, 7.854], [1.308, 4.886, 8.14], [3.94, 4.657, 11.881], [1.653, 6.462, 10.279], [9.919, 5.189, 6.346], [6.603, 0.204, 9.676], [10.338, 5.414, 12.846], [6.574, 5.019, 8.254], [10.076, 2.051, 8.852], [5.82, 3.424, 5.931], [1.85, 2.299, 10.217], [5.879, 1.194, 10.73], [3.011, 4.11, 13.009], [3.73, 7.436, 13.077], [6.456, 7.503, 5.573], [4.424, 1.648, 10.138], [9.929, 5.147, 10.11], [7.07, 8.876, 7.787], [2.151, 7.735, 12.652], [6.752, 4.007, 11.18], [6.478, 4.889, 9.836], [9.716, 4.626, 11.659], [5.151, 10.13, 13.403], [9.69, 9.771, 10.756], [3.097, 2.569, 7.963], [2.08, 8.963, 5.767], [1.762, 10.338, 6.598], [2.645, 7.499, 6.249], [8.332, 1.097, 7.247], [2.472, 10.2, 8.041], [7.482, 9.965, 5.427], [10.321, 6.966, 8.297], [2.653, 8.826, 10.289], [4.007, 6.961, 5.56], [0.582, 5.86, 9.242], [4.085, 7.111, 14.602], [2.395, 1.121, 5.843], [9.433, 9.98, 9.13], [3.668, 4.137, 10.3], [0.201, 0.15, 6.927], [9.241, 6.435, 7.176], [7.943, 5.784, 7.867], [0.265, 2.04, 10.347], [3.154, 8.936, 8.775], [0.164, 8.469, 11.03], [3.277, 2.714, 9.594], [5.884, 4.93, 5.275], [5.537, 4.192, 21.709], [5.54, 7.692, 21.702], [8.065, 0.698, 21.903], [5.59, 7.485, 19.446], [8.062, 7.696, 21.9], [4.281, 0.692, 23.286], [5.478, 0.854, 19.644], [9.531, 4.194, 23.298], [2.811, 7.689, 21.893], [1.182, 9.537, 19.958], [6.818, 2.356, 20.052], [0.29, 0.705, 21.705], [4.658, 5.691, 18.751], [1.573, 5.973, 20.155], [4.282, 4.19, 23.292], [7.797, 2.211, 17.449], [10.217, 0.383, 16.319], [5.571, 2.444, 23.666], [1.868, 4.202, 18.132], [0.286, 4.192, 21.715], [9.531, 7.695, 23.287], [4.969, 0.832, 15.994], [0.336, 4.277, 19.524], [3.131, 2.438, 23.721], [1.198, 0.687, 17.84], [1.504, 2.338, 20.054], [0.322, 9.447, 23.649], [8.846, 9.415, 16.325], [1.699, 9.443, 22.182], [0.289, 7.691, 21.704], [2.815, 0.695, 21.896], [3.132, 9.44, 23.707], [9.632, 2.747, 19.098], [0.024, 0.92, 19.588], [5.942, 4.265, 19.438], [8.978, 8.469, 19.206], [8.381, 5.95, 23.72], [9.534, 0.696, 23.289], [5.542, 0.702, 21.707], [1.695, 2.442, 22.195], [1.44, 7.694, 17.955], [5.57, 9.443, 23.654], [6.819, 5.986, 20.119], [6.947, 5.944, 22.191], [2.791, 2.377, 18.325], [8.062, 4.195, 21.912], [3.874, 9.62, 16.692], [3.132, 5.945, 23.717], [2.613, 9.38, 18.266], [6.95, 9.447, 22.19], [4.456, 2.834, 19.26], [4.21, 0.73, 14.116], [7.77, 9.334, 17.978], [6.35, 0.555, 17.813], [4.28, 7.689, 23.281], [1.694, 5.939, 22.194], [8.384, 9.446, 23.718], [0.149, 7.515, 19.526], [0.321, 5.947, 23.666], [6.947, 2.446, 22.197], [3.612, 2.169, 16.54], [9.779, 5.797, 18.988], [3.72, 8.075, 19.238], [3.598, 0.492, 19.083], [7.002, 3.966, 17.826], [6.44, 9.465, 19.947], [6.238, 7.994, 17.572], [8.908, 0.531, 18.415], [8.383, 2.445, 23.725], [5.57, 5.944, 23.658], [0.323, 2.442, 23.668], [2.811, 4.191, 21.909], [5.067, 8.256, 15.891], [5.213, 4.406, 15.188], [0.412, 0.115, 14.635], [2.002, 1.508, 13.028], [1.162, 4.554, 15.008], [4.523, 8.825, 12.654], [5.988, 9.642, 14.722], [8.383, 1.374, 13.448], [6.651, 7.75, 10.879], [6.562, 2.027, 15.816], [2.774, 6.162, 18.645], [9.317, 2.131, 16.171], [9.805, 8.089, 13.86]]}, "structure_after_r2SCAN": {"cell_angstrom": [10.5, 10.5, 29.0], "elements": "Si Si O O O O O Si O O Si O O O Si O O O Si O O Si Si O O O O Si O O O O Si O Si O Si O Si O O O O O Si O Si Si Si O O Si Si O O O O O O Si O O O O O Si O Si Si O Si O O O O Hf O Hf Hf Hf O O O O O O Hf Hf Hf O O O Hf Hf Hf O O O O O Hf O O O O Hf Hf O O Hf O Hf O O O Hf Hf O O O Hf Hf O O Hf O Hf Hf O Hf O Hf O O O O O O O O O O O O Mg Rb O Rb Rb O O Rb Rb O Mg O Rb", "tags": "0001110101000000110010010001101100011110110111111000000001011011000101102221221221121121121221121121222211112222121212121211112221221111111122221111111111111", "positions_angstrom": [[7.484, 8.54, 6.239], [7.099, 0.85, 6.228], [1.597, 6.34, 5.897], [5.8, 0.465, 12.105], [5.48, 4.156, 12.152], [8.388, 9.592, 11.631], [4.735, 9.194, 8.906], [1.58, 7.846, 11.067], [6.748, 2.186, 5.361], [0.082, 0.591, 11.086], [2.865, 2.581, 6.364], [6.34, 3.605, 7.472], [8.898, 7.745, 6.286], [1.711, 3.65, 5.927], [1.023, 4.974, 6.538], [5.766, 0.5, 7.127], [4.191, 6.316, 11.752], [8.057, 4.535, 11.873], [5.43, 6.338, 6.002], [4.28, 2.982, 5.724], [6.895, 2.445, 10.789], [6.027, 9.98, 8.378], [9.657, 0.68, 8.058], [10.152, 3.038, 11.447], [5.428, 6.012, 7.618], [2.886, 7.628, 7.854], [1.308, 4.886, 8.14], [3.93, 4.674, 11.789], [1.614, 6.441, 10.269], [9.919, 5.189, 6.346], [6.627, 0.214, 9.649], [10.312, 5.465, 12.76], [6.574, 5.019, 8.254], [10.076, 2.051, 8.852], [5.82, 3.424, 5.931], [1.858, 2.251, 10.237], [5.867, 1.198, 10.679], [2.964, 4.247, 12.932], [3.712, 7.399, 12.889], [6.456, 7.503, 5.573], [4.426, 1.625, 10.072], [9.88, 5.125, 10.063], [7.07, 8.876, 7.787], [2.116, 7.675, 12.588], [6.73, 4.002, 11.168], [6.471, 4.896, 9.833], [9.693, 4.617, 11.619], [4.976, 10.109, 13.225], [9.656, 9.773, 10.742], [3.097, 2.569, 7.963], [2.08, 8.963, 5.767], [1.762, 10.338, 6.598], [2.645, 7.499, 6.249], [8.332, 1.097, 7.247], [2.472, 10.2, 8.041], [7.482, 9.965, 5.427], [10.321, 6.966, 8.297], [2.598, 8.818, 10.264], [4.007, 6.961, 5.56], [0.556, 5.841, 9.231], [4.006, 7.033, 14.413], [2.395, 1.121, 5.843], [9.434, 9.975, 9.114], [3.666, 4.117, 10.235], [0.201, 0.15, 6.927], [9.241, 6.435, 7.176], [7.943, 5.784, 7.867], [0.27, 2.018, 10.351], [3.154, 8.936, 8.775], [0.106, 8.455, 11.007], [3.264, 2.68, 9.582], [5.884, 4.93, 5.275], [5.121, 4.077, 21.401], [5.124, 7.578, 21.394], [7.649, 0.584, 21.595], [5.195, 7.371, 19.171], [7.646, 7.582, 21.592], [3.865, 0.578, 22.978], [5.073, 0.746, 19.341], [9.114, 4.08, 22.99], [2.395, 7.575, 21.585], [0.806, 9.42, 19.654], [6.433, 2.239, 19.731], [-0.126, 0.591, 21.397], [4.282, 5.573, 18.42], [1.185, 5.867, 19.845], [3.866, 4.076, 22.984], [7.451, 2.111, 17.253], [9.832, 0.211, 16.089], [5.155, 2.33, 23.358], [1.5, 4.106, 17.833], [-0.13, 4.078, 21.407], [9.115, 7.581, 22.979], [4.62, 0.791, 15.74], [-0.054, 4.175, 19.202], [2.715, 2.324, 23.413], [0.829, 0.569, 17.553], [1.106, 2.24, 19.748], [-0.094, 9.332, 23.341], [8.487, 9.226, 16.112], [1.283, 9.328, 21.874], [-0.127, 7.577, 21.396], [2.399, 0.581, 21.588], [2.716, 9.326, 23.399], [9.253, 2.642, 18.76], [-0.338, 0.8, 19.303], [5.557, 4.156, 19.135], [8.598, 8.358, 18.986], [7.965, 5.836, 23.412], [9.118, 0.582, 22.982], [5.126, 0.588, 21.399], [1.279, 2.328, 21.887], [1.049, 7.6, 17.612], [5.154, 9.329, 23.346], [6.418, 5.874, 19.82], [6.531, 5.83, 21.884], [2.395, 2.269, 18.011], [7.646, 4.081, 21.604], [3.535, 9.541, 16.432], [2.716, 5.831, 23.41], [2.241, 9.273, 17.956], [6.533, 9.332, 21.882], [4.087, 2.708, 18.903], [3.902, 0.637, 13.833], [7.4, 9.216, 17.751], [5.978, 0.435, 17.534], [3.864, 7.575, 22.974], [1.278, 5.825, 21.886], [7.968, 9.331, 23.41], [-0.226, 7.404, 19.215], [-0.095, 5.833, 23.358], [6.531, 2.332, 21.889], [3.175, 2.068, 16.216], [9.398, 5.698, 18.671], [3.325, 7.946, 18.917], [3.194, 0.385, 18.809], [6.679, 3.898, 17.569], [6.043, 9.35, 19.661], [5.907, 7.861, 17.327], [8.529, 0.404, 18.182], [7.967, 2.33, 23.418], [5.154, 5.829, 23.35], [-0.093, 2.328, 23.361], [2.395, 4.077, 21.601], [4.818, 8.235, 15.706], [5.119, 4.459, 15.157], [0.088, -0.063, 14.438], [1.629, 1.918, 13.425], [1.404, 5.434, 14.847], [4.508, 8.765, 12.444], [5.737, 9.657, 14.596], [8.251, 1.413, 13.269], [6.664, 7.707, 10.756], [6.178, 2.002, 15.611], [2.404, 6.058, 18.356], [8.924, 1.944, 15.933], [9.441, 7.995, 13.718]]}, "run_times": ["melt and quench of 2 cells with the learned potential PET-MAD, 64 runs (157 atoms): 2,213 to 6,063 s each on 4 vCPUs (AMD EPYC, Intel Xeon).", "r²SCAN relaxation, 122 runs (157 atoms): 121 to 1,077 s each on 16 vCPUs (AMD EPYC, Intel Xeon).", "HSE06 single point, 4 runs (157 atoms): 434 to 821 s each on 16 vCPUs (AMD EPYC, Intel Xeon)."]}